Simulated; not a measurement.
{"formula": "KNa3F4", "space_group": "Cmmm", "property": "electric field gradients and quadrupole couplings", "method": {"name": "r²SCAN", "program": "dft", "known_error": "In our tests on 74 crystals, 83 quadrupole couplings of various elements lay typically 10% from the measured ones, and within 25% four times in five, though small ones can be far off."}, "notes": ["The gradients are for atoms at rest. Vzz is the tensor's principal value of largest size. A coupling is the size of eQVzz/h, for the isotope's tabulated quadrupole moment Q (Stone, IAEA, INDC(NDS)-0833, 2021). A site's number counts its element's sites in the structure's order.", "The remaining notes are on the crystal's structure and ground state.", "The gap of a halide in r²SCAN is typically 25 to 35% too narrow, by our tests."], "caution": "Some of these results are doubtful; see the notes after them.", "structure": {"cell": {"a": 6.826, "b": 9.613, "c": 3.376}, "sites": [["K", "2a", 0, 0, 0], ["Na", "2b", 0.5, 0, 0], ["Na", "4f", 0.25, 0.25, 0.5], ["F", "4h", 0.2742, 0, 0.5], ["F", "4i", 0, 0.2612, 0]], "relaxed_in": "r²SCAN", "starting_structure": "a calculated one from the Alexandria database"}, "values": {"sites": {"K": {"Vzz_1e21_V_per_m2": 1.56, "asymmetry": 0.81, "isotope": "39K", "quadrupole_coupling_size_MHz": 2.28, "highest_NQR_line_MHz": 1.26}, "Na1": {"Vzz_1e21_V_per_m2": -0.48, "asymmetry": 0.65, "Vzz_axis": "along c", "isotope": "23Na", "quadrupole_coupling_size_MHz": 1.19, "highest_NQR_line_MHz": 0.638}, "Na2": {"Vzz_1e21_V_per_m2": -0.58, "asymmetry": 0.88, "Vzz_axis": "at 57° to its shortest bond (to F)", "isotope": "23Na", "quadrupole_coupling_size_MHz": 1.46, "highest_NQR_line_MHz": 0.821}, "F1": {"Vzz_1e21_V_per_m2": 1.82, "asymmetry": 0.26}, "F2": {"Vzz_1e21_V_per_m2": -1.79, "asymmetry": 0.17}}}, "ground_state": {"method": "r²SCAN", "program": "dft", "energy_above_hull_meV_per_atom": 47, "magnetic_order": "none"}, "notes_on_the_results": {"notes": ["Where the asymmetry is near 1, Vzz's sign and axis say little."]}, "run_times": {"this_property": ["r²SCAN single point with electric field gradients (8 atoms, 336 k-points): 10 s on 4 vCPUs (Intel Xeon)."]}}